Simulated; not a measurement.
{"formula": "Co3Al2Si3O12", "space_group": "Ia-3d", "property": "the elastic constants, and the bulk, shear and Young's moduli, in a hybrid", "method": {"name": "small strains in a hybrid, starting from the crystal as relaxed in r²SCAN0", "program": "dft", "run_in": "r²SCAN0", "as_run": ["The DFT code strained the relaxed crystal in r²SCAN0. Its stresses aren't corrected for its coarse k-mesh, since we make no such correction for a magnetic insulator."], "in_general": "The crystal is strained slightly along each independent direction, in the hybrid that relaxed it and its own magnetic order. Each cell's atoms are relaxed on a coarse k-mesh, and r²SCAN's change of stress on a fine one corrects for that, except in a magnetic or correlated insulator, or where a strain nearly closes r²SCAN's gap. The moduli are Hill's means at 0 K. The DFT code relaxes the crystal and each strained cell's atoms, and gives the stresses. Our own scripts combine them and fit the constants."}, "notes": ["The DFT code strained the relaxed crystal in r²SCAN0. Its stresses aren't corrected for its coarse k-mesh, since we make no such correction for a magnetic insulator."], "values": {"bulk_modulus_in_GPa": 198, "shear_modulus_in_GPa": 101, "Young's_modulus_in_GPa": 260}, "structure": {"cell": {"a": 11.382}, "sites": [["Co", "24c", 0.125, 0, 0.25], ["Al", "16a", 0, 0, 0], ["Si", "24d", 0.375, 0, 0.25], ["O", "96h", 0.0339, 0.0515, 0.6529]], "relaxed_in": "r²SCAN0", "starting_structure": "a measured one from the Crystallography Open Database"}, "notes_on_the_results": {"notes": ["Elastic constants in GPa (atoms relaxed under strains of about 1%): C₁₁ = 338, C₁₂ = 129, C₄₄ = 99.2.", "A polycrystal, by Hill's mean: bulk modulus 198 GPa, shear modulus 101 GPa, Young's modulus 260 GPa, Poisson's ratio 0.28."]}, "run_times": {"this_calculation": ["r²SCAN0 relaxation in a fixed cell for the elastic constants, 3 runs (80 atoms, 2 k-points, spin-polarised): from 11 min (3 steps) to 40 min (8 steps) on 16 vCPUs (AMD EPYC), summing to 77 min."]}}